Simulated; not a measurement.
{"material": "amorphous SiO₂/largely crystalline HfO₂ with an oxide layer of 75% Dy and 25% Sn", "family": "dipole layers between amorphous silica and largely crystalline hafnia", "design": {"dopant": "Dy", "codopant": "Sn", "share": 25}, "added_cations_1e14_per_cm2": {"Dy": 5.44, "Sn": 1.81}, "method": "Learned potentials made this structure. NEP89 quenched the two films, and PET-MAD relaxed them, and then, with every mass set to 25 u, melted the middle of the stack at 5000 K, held it at 3200 K for 4.5 ps, cooled it to 1400 K in 9 ps and then to 100 K, and relaxed it. r²SCAN in our DFT code at 500 eV (PAW, Γ point, dipole correction) then relaxed it for up to 12 steps, towards 0.12 eV/Å. Atoms tagged 0 stayed where the potentials put them, and those tagged 2 moved as one body. The undoped stacks' and crystalline oxides' values were calculated beforehand in our DFT code, with the same PAW files. A threshold shift is the vacuum step of a blank, which is the same stack with a layer of HfO₂, less this stack's. The learned potential is poor for open 4f shells, so it melted Y in place of Dy, and only the DFT relaxation tells the two apart. There Dy is trivalent, with its 4f electrons held in the core, so their levels are left out of the gap.", "check_against_measurements": "This method missed its check: for six elements, differences between mean shifts were 0.32 V off, where 0.25 was allowed and predicting no change gives 0.44. That supports a large change's direction, and not its size. The other quantities are unchecked. Measured with Dy alone, in other stacks: about −0.25 V from a 1 nm cap, of which an unknown share reached the interface (Van Elshocht et al., Journal of Vacuum Science and Technology B 27, 209, 2009). No measured shift was compared for Sn.", "limits": "There is no silicon channel, gate metal or fixed charge, and the layer was put at the interface by hand. The potentials have no explicit long-range electrostatics. PET-MAD's energies favour large dipoles more than r²SCAN's do, so it probably exaggerates differences between layers. The slab's free faces can set its gap. The melt's height is fixed by an assumed volume for each oxide, which the added thickness mostly repeats.", "note": "This is one small glass. Its step scatters from glass to glass by 0.6 to 1.2 V, depending on the layer, so only the mean of many is a prediction. A state's shares are as our DFT code divides it among the atoms, and another division would give other shares.", "caution": "Some of these results are doubtful; see the notes after them.", "zero_of_the_shifts": "The blank only adds HfO₂ to HfO₂, which should shift nothing, yet its vacuum step lies 0.26 ± 0.05 V from that of the stack with no layer, for an unknown cause. So the zero of these shifts is unsure by about that much, and those from the blank were mostly more negative than the measured ones. This layer's mean shift is negative from the blank and positive from the stack with no layer, so the calculation doesn't show which way it moves a threshold.", "threshold_shift_of_all_cells_V": {"mean": -0.245, "standard_error": 0.073, "cells": 123, "mean_from_the_stack_with_no_layer": 0.01}, "r2SCAN": {"vacuum_step_hafnia_less_silica_eV": -0.103, "slab_gap_eV": 2.795, "highest_filled_state_shares": {"O": 0.94, "Si": 0.01, "Hf": 0.02, "Dy": 0.02, "Sn": 0.0}, "lowest_empty_state_shares": {"O": 0.62, "Si": 0.04, "Hf": 0.02, "Dy": 0.03, "Sn": 0.29}, "threshold_shift_V": -1.315, "largest_force_left_eV_per_angstrom": 0.054, "dopants": {"Dy": {"effective_coordination_number": 4.93, "oxygen_bond_angstrom": 2.243, "share_of_its_oxygens_on_Si": 0.5, "share_of_its_oxygens_on_Hf": 0.5}, "Sn": {"effective_coordination_number": 4.2, "oxygen_bond_angstrom": 1.979, "share_of_its_oxygens_on_Si": 0.5, "share_of_its_oxygens_on_Hf": 0.38}}, "Si_O_Si_bridges": 42, "oxygens_on_one_Si": 12, "O_O_bonds": 0}, "structure_from_the_learned_potentials": {"cell_angstrom": [10.5, 10.5, 29.0], "elements": "O O O O O O Si O O O O O Si Si O O Si O O Si O O Si Si O O O Si O Si Si O O O O O Si O O O Si O O Si Si Si O Si Si Si Si Si O O Si Si O O O O O Si O O Si O O O O O O O Hf O Hf Hf O Hf Hf Hf O Hf O O O O O O O Hf Hf O Hf Hf O O O O Hf O O O Hf O O O O Hf O O O O O Hf O O O Hf Hf Hf O Hf O O O Hf Hf O O O O O O O O O O Hf Hf O O O Hf O O Dy O O O O Dy Dy O Dy O Sn Dy O O Dy O O Sn O O", "tags": "110111010000111101000011111101010110011010100010111110011111100110000001211121212222122121212111212211212112111221112111122221221122122221211122111111111111111111111", "positions_angstrom": [[7.011, 8.065, 14.555], [9.922, 9.866, 14.66], [5.738, 10.232, 6.152], [9.339, 3.766, 12.049], [2.385, 0.494, 12.871], [3.226, 0.477, 10.576], [6.43, 6.566, 7.38], [2.683, 7.68, 11.216], [1.25, 0.537, 7.265], [0.655, 1.933, 5.144], [3.642, 8.702, 6.59], [6.142, 5.999, 8.901], [3.039, 4.36, 12.203], [6.372, 5.623, 10.483], [10.047, 1.353, 8.957], [7.275, 4.136, 13.775], [0.728, 7.141, 7.781], [2.332, 2.171, 9.081], [9.621, 7.134, 5.234], [8.644, 1.46, 8.119], [10.139, 5.967, 7.538], [3.02, 0.403, 5.472], [3.712, 1.406, 13.161], [6.626, 0.468, 12.466], [9.038, 5.978, 13.62], [3.598, 5.293, 13.367], [10.068, 7.474, 15.25], [3.202, 0.461, 15.873], [0.461, 9.756, 5.039], [8.264, 4.826, 12.727], [0.999, 1.764, 8.301], [3.611, 1.623, 14.753], [2.16, 6.698, 7.128], [0.916, 7.416, 9.374], [4.989, 2.2, 9.481], [4.944, 6.432, 6.665], [1.363, 0.512, 5.648], [7.631, 2.456, 8.944], [10.476, 7.709, 11.923], [7.773, 0.113, 7.893], [3.692, 1.303, 9.278], [8.379, 9.39, 5.722], [0.174, 9.666, 17.816], [7.14, 9.61, 6.779], [4.124, 10.233, 6.529], [3.674, 7.267, 7.3], [6.844, 1.464, 11.211], [10.28, 2.947, 6.129], [1.078, 8.093, 10.859], [9.714, 5.878, 15.149], [3.672, 6.689, 10.385], [1.775, 0.513, 11.377], [5.022, 0.456, 12.846], [0.056, 8.493, 7.185], [9.87, 8.713, 5.732], [6.457, 2.515, 10.054], [1.017, 9.735, 10.786], [5.203, 6.661, 11.118], [6.252, 4.025, 10.612], [4.69, 0.093, 16.501], [0.703, 1.77, 11.411], [9.252, 5.818, 6.182], [8.962, 2.128, 6.667], [7.605, 5.863, 11.552], [0.258, 3.012, 12.402], [9.746, 4.379, 5.538], [3.961, 7.389, 8.896], [6.796, 8.162, 7.443], [7.65, 5.815, 6.587], [4.055, 0.388, 8.023], [0.745, 3.134, 7.445], [7.068, 9.434, 12.239], [5.23, 6.716, 22.431], [5.314, 4.249, 20.041], [3.578, 8.312, 19.751], [1.536, 5.673, 18.31], [5.229, 2.832, 23.904], [7.007, 8.398, 19.783], [3.479, 4.128, 23.534], [1.776, 0.614, 18.742], [1.73, 2.833, 23.907], [6.981, 9.38, 23.532], [10.48, 0.35, 22.146], [6.979, 2.879, 21.95], [7.08, 7.074, 18.2], [5.232, 8.085, 23.902], [5.229, 0.025, 23.956], [6.922, 9.786, 18.036], [3.477, 2.878, 21.949], [5.35, 5.741, 18.521], [3.48, 9.379, 23.532], [5.242, 5.227, 16.455], [6.977, 4.129, 23.534], [10.407, 3.148, 19.868], [8.795, 9.565, 19.756], [8.711, 4.296, 20.089], [3.48, 0.351, 22.142], [6.904, 1.793, 18.255], [8.727, 6.715, 22.432], [10.483, 8.129, 21.946], [1.542, 9.597, 20.093], [8.657, 1.694, 20.209], [10.48, 9.376, 23.533], [1.672, 1.833, 20.348], [3.481, 5.601, 22.145], [4.438, 7.555, 18.015], [3.378, 9.9, 18.507], [1.729, 6.715, 22.43], [2.418, 9.62, 15.358], [3.705, 2.822, 12.329], [5.379, 1.696, 20.344], [8.73, 8.084, 23.903], [8.729, 0.026, 23.961], [6.952, 3.102, 19.852], [10.311, 6.967, 18.308], [7.057, 4.44, 18.189], [10.48, 2.876, 21.952], [8.611, 0.632, 18.443], [0.008, 8.357, 19.787], [5.15, 0.533, 18.636], [0.43, 4.882, 15.095], [5.231, 1.466, 22.431], [3.481, 8.128, 21.947], [1.729, 5.274, 23.957], [5.229, 5.275, 23.959], [8.701, 5.713, 18.563], [1.729, 1.465, 22.434], [8.731, 2.834, 23.907], [5.315, 6.992, 20.31], [3.558, 1.969, 18.574], [8.726, 5.274, 23.96], [6.978, 5.601, 22.144], [1.534, 4.311, 19.993], [6.983, 8.129, 21.946], [1.729, 8.083, 23.901], [6.982, 0.353, 22.144], [1.73, 0.024, 23.959], [3.414, 3.419, 19.921], [10.478, 4.129, 23.536], [1.806, 7.066, 20.058], [1.923, 7.094, 16.777], [8.676, 7.006, 20.282], [8.731, 1.466, 22.435], [10.477, 5.601, 22.146], [3.252, 5.123, 10.703], [0.656, 3.085, 16.363], [8.578, 5.46, 16.252], [1.432, 4.106, 12.335], [10.325, 4.386, 18.097], [4.374, 7.686, 14.917], [5.418, 7.95, 13.169], [8.924, 8.292, 13.372], [3.465, 5.231, 18.869], [3.294, 5.817, 15.489], [1.982, 1.201, 16.695], [9.143, 1.137, 14.595], [5.788, 8.402, 16.43], [10.454, 1.733, 18.37], [8.804, 2.047, 16.28], [6.969, 3.974, 15.967], [2.233, 4.376, 16.889], [7.407, 1.098, 13.743], [0.861, 8.702, 16.185], [5.303, 9.535, 20.048], [0.07, 2.36, 13.916]]}, "structure_after_r2SCAN": {"cell_angstrom": [10.5, 10.5, 29.0], "elements": "O O O O O O Si O O O O O Si Si O O Si O O Si O O Si Si O O O Si O Si Si O O O O O Si O O O Si O O Si Si Si O Si Si Si Si Si O O Si Si O O O O O Si O O Si O O O O O O O Hf O Hf Hf O Hf Hf Hf O Hf O O O O O O O Hf Hf O Hf Hf O O O O Hf O O O Hf O O O O Hf O O O O O Hf O O O Hf Hf Hf O Hf O O O Hf Hf O O O O O O O O O O Hf Hf O O O Hf O O Dy O O O O Dy Dy O Dy O Sn Dy O O Dy O O Sn O O", "tags": "110111010000111101000011111101010110011010100010111110011111100110000001211121212222122121212111212211212112111221112111122221221122122221211122111111111111111111111", "positions_angstrom": [[7.214, 8.399, 14.394], [10.223, 10.013, 14.48], [5.738, 10.232, 6.152], [9.586, 3.911, 11.971], [2.605, 0.545, 12.808], [3.422, 0.578, 10.555], [6.43, 6.566, 7.38], [2.793, 7.691, 11.204], [1.25, 0.537, 7.265], [0.655, 1.933, 5.144], [3.642, 8.702, 6.59], [6.142, 5.999, 8.901], [3.303, 4.338, 12.111], [6.456, 5.675, 10.485], [10.046, 1.348, 8.955], [7.572, 4.192, 13.743], [0.728, 7.141, 7.781], [2.341, 2.17, 9.061], [9.621, 7.134, 5.234], [8.644, 1.46, 8.119], [10.139, 5.967, 7.538], [3.02, 0.403, 5.472], [3.973, 1.429, 13.0], [6.873, 0.544, 12.305], [9.168, 6.172, 13.504], [3.865, 5.238, 13.282], [10.335, 7.646, 15.082], [3.501, 0.684, 15.719], [0.461, 9.756, 5.039], [8.477, 4.937, 12.662], [0.999, 1.764, 8.301], [3.916, 1.793, 14.552], [2.16, 6.698, 7.128], [0.986, 7.449, 9.344], [5.024, 2.35, 9.285], [4.944, 6.432, 6.665], [1.363, 0.512, 5.648], [7.66, 2.541, 8.859], [10.63, 7.794, 11.86], [7.773, 0.113, 7.893], [3.758, 1.392, 9.218], [8.379, 9.39, 5.722], [0.582, 9.926, 17.606], [7.14, 9.61, 6.779], [4.124, 10.233, 6.529], [3.674, 7.267, 7.3], [6.844, 1.536, 11.051], [10.28, 2.947, 6.129], [1.227, 8.148, 10.803], [9.931, 6.064, 14.992], [3.8, 6.716, 10.391], [1.951, 0.57, 11.337], [5.268, 0.386, 12.766], [0.056, 8.493, 7.185], [9.87, 8.713, 5.732], [6.468, 2.625, 9.944], [1.234, 9.792, 10.692], [5.336, 6.771, 11.112], [6.29, 4.084, 10.608], [5.007, 0.344, 16.307], [0.845, 1.795, 11.377], [9.252, 5.818, 6.182], [8.962, 2.128, 6.667], [7.752, 5.888, 11.455], [0.466, 3.099, 12.335], [9.746, 4.379, 5.538], [3.961, 7.389, 8.896], [6.796, 8.162, 7.443], [7.65, 5.815, 6.587], [4.055, 0.388, 8.023], [0.745, 3.134, 7.445], [7.38, 9.557, 11.993], [5.565, 7.086, 22.222], [5.612, 4.61, 19.89], [3.9, 8.667, 19.559], [1.844, 5.961, 18.088], [5.565, 3.202, 23.696], [7.358, 8.779, 19.576], [3.815, 4.498, 23.326], [2.095, 0.93, 18.55], [2.065, 3.203, 23.698], [7.316, 9.749, 23.323], [10.815, 0.72, 21.937], [7.315, 3.249, 21.741], [7.382, 7.456, 17.99], [5.568, 8.454, 23.693], [5.565, 0.395, 23.748], [7.23, 10.174, 17.835], [3.813, 3.248, 21.741], [5.654, 6.088, 18.374], [3.815, 9.749, 23.323], [5.568, 5.469, 16.316], [7.313, 4.498, 23.326], [10.727, 3.488, 19.667], [9.145, 9.92, 19.486], [9.051, 4.66, 19.914], [3.815, 0.721, 21.934], [7.172, 2.235, 17.985], [9.063, 7.085, 22.224], [10.819, 8.499, 21.737], [1.861, 9.949, 19.916], [8.945, 2.061, 19.972], [10.816, 9.746, 23.324], [2.016, 2.19, 20.133], [3.816, 5.971, 21.936], [4.698, 7.87, 17.819], [3.713, 10.251, 18.325], [2.065, 7.085, 22.221], [2.727, 9.836, 15.233], [3.987, 2.81, 12.116], [5.716, 2.054, 20.133], [9.066, 8.454, 23.694], [9.065, 0.395, 23.752], [7.262, 3.475, 19.675], [10.641, 7.293, 18.083], [7.364, 4.833, 18.082], [10.816, 3.246, 21.744], [8.884, 1.023, 18.2], [0.344, 8.7, 19.564], [5.472, 0.889, 18.445], [0.579, 5.005, 14.87], [5.566, 1.835, 22.223], [3.816, 8.498, 21.739], [2.065, 5.644, 23.749], [5.565, 5.645, 23.75], [9.019, 6.068, 18.383], [2.065, 1.835, 22.225], [9.066, 3.204, 23.698], [5.638, 7.356, 20.103], [3.894, 2.313, 18.352], [9.062, 5.644, 23.752], [7.314, 5.971, 21.936], [1.844, 4.659, 19.791], [7.319, 8.499, 21.738], [2.065, 8.453, 23.692], [7.318, 0.723, 21.935], [2.066, 0.394, 23.751], [3.727, 3.749, 19.709], [10.814, 4.499, 23.327], [2.147, 7.413, 19.813], [2.233, 7.301, 16.504], [9.01, 7.381, 20.065], [9.067, 1.836, 22.226], [10.813, 5.971, 21.938], [3.465, 5.135, 10.628], [0.939, 3.315, 16.202], [8.817, 5.694, 16.125], [1.702, 4.101, 12.227], [10.617, 4.694, 17.891], [4.642, 7.895, 14.739], [5.614, 8.311, 13.0], [9.123, 8.472, 13.266], [3.779, 5.516, 18.608], [3.671, 5.996, 15.328], [2.312, 1.484, 16.504], [9.386, 1.245, 14.478], [6.04, 8.726, 16.274], [10.783, 2.047, 18.175], [9.066, 2.085, 16.182], [7.231, 4.146, 15.958], [2.499, 4.621, 16.677], [7.71, 1.214, 13.511], [1.154, 8.893, 15.99], [5.646, 9.89, 19.838], [0.295, 2.481, 13.85]]}, "notes_on_the_results": {"known_limit": "Where our DFT code holds a lanthanide's 4f shell in the core, it uses pslibrary's PAW files with an added f projector. That projector was set by agreement with VASP, so a repeat in VASP isn't wholly independent. "}, "run_times": ["melt and quench of 2 cells with the learned potential PET-MAD, 64 runs (165 atoms): 2,145 to 5,283 s each on 4 vCPUs (AMD EPYC, Intel Xeon).", "r²SCAN relaxation in our DFT code, 126 runs (165 atoms): 118 to 1,327 s each on 16 vCPUs (AMD EPYC, Intel Xeon).", "HSE06 single point in our DFT code, 4 runs (165 atoms): 868 to 1,175 s each on 16 vCPUs (AMD EPYC, Intel Xeon)."]}